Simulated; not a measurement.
{"formula": "Fe5Si2B", "space_group": "I4/mcm", "property": "relaxed structure and formation energy", "method": {"name": "r²SCAN", "program": "dft", "known_error": "On magnetic metals in our tests, it missed measured formation enthalpies by 0.08 eV per atom and volumes by 2% on average."}, "notes": ["A learned potential took the relaxation's first steps, and DFT finished it. No distortion of lower symmetry was looked for, except any that an order of spins or orbitals brings, so the crystal may be unstable against one.", "The hull is built from a list of measured and predicted phases of these elements, in the same method. Most of those were relaxed by a learned potential and then loosely by DFT, which in a few left the potential's cell as it was.", "In our tests the cohesive energies of 22 transition metals missed by 0.4 eV per atom on average, and a compound carries its elements' errors in proportion.", "The states at the Fermi level are averaged over about 0.1 eV.", "A label such as Fe1 counts that element's sites, in the structure's order.", "Our list of phases has no other structure of this formula, so none was compared.", "r²SCAN puts the magnetic metals Cr, Fe and Co too low in energy beside many of their compounds, so one that has been made can seem unstable, most of all where that element is among its competing phases. In our tests, the formation energies of CoSb, Co₂P, Zr₂Co, HfCo₂, FeGe, FeSi and Cr₃Si lay about 0.1 to 0.2 eV per atom above measured ones, but those of Pt's alloys with Cr or Fe (CrPt₃, FePt, FePt₃ and Fe₃Pt) lay about as far below.", "r²SCAN can give a metal moments that are too large, or that the real one lacks, and can choose the wrong order."], "values": {"formation_energy_eV_per_atom": -0.223, "energy_above_hull_meV_per_atom": 46, "cohesive_energy_eV_per_atom": 5.08, "band_gap_eV": 0.0, "states_at_fermi_level_per_eV_per_atom": 0.71, "unenhanced_sommerfeld_coefficient_mJ_per_K2_per_mol_of_atoms": 1.66, "density_g_per_cm3": 6.85, "volume_Å3_per_atom": 10.49, "magnetic_order": "antiferromagnetic", "kind_of_order_is_decided_in_this_method": true, "net_moment_μB_per_formula_unit": 0.0, "dimensions_of_bonding": 3, "is_polar": false, "nearest_neighbours_Å": {"B–B": 2.21, "Fe–Fe": 2.21, "Fe–B": 2.22, "Fe–Si": 2.31}, "neighbours": {"Fe1": "10 Fe (2 at 2.21 and 8 at 2.83 Å) and 4 Si at 2.36 Å", "Fe2": "2 B at 2.22 Å, 4 Si (1 at 2.31, 1 at 2.33 and 2 at 2.60 Å) and 9 Fe at 2.52 to 2.83 Å", "Si": "10 Fe at 2.31 to 2.60 Å", "B": "2 B at 2.21 Å and 8 Fe at 2.22 Å"}, "shortest_distances_of_other_pairs_Å": {"Si–Si": 2.97}, "lowest_mixture_of_other_formulas": [{"formula": "Fe6Si2B", "space_group": "P-62m", "share_of_atoms": 0.716, "formation_energy_eV_per_atom": -0.267, "structure_is_by_analogy": true}, {"formula": "Fe5SiB2", "space_group": "I4/mcm", "share_of_atoms": 0.182, "formation_energy_eV_per_atom": -0.266, "structure_is_from": "the Materials Project"}, {"formula": "FeSi2", "space_group": "Cmce", "share_of_atoms": 0.102, "formation_energy_eV_per_atom": -0.284, "structure_is_from": "the Materials Project"}], "energy_above_that_mixture_meV_per_atom": 46}, "structure": {"cell": {"a": 8.72, "c": 4.414}, "sites": [["Fe", "4b", 0, 0.5, 0.25], ["Fe", "16k", 0.0692, 0.2092, 0], ["Si", "8h", 0.1692, 0.6692, 0], ["B", "4a", 0, 0, 0.25]], "relaxed_in": "r²SCAN", "before_relaxation": {"source": "a calculated one from the Materials Project", "space_group": "I4/mcm", "cell": {"a": 8.697, "c": 4.417}, "sites": [["Fe", "4b", 0, 0.5, 0.25], ["Fe", "16k", 0.0719, 0.208, 0], ["Si", "8h", 0.167, 0.667, 0], ["B", "4a", 0, 0, 0.25]]}}, "notes_on_the_results": {"notes": ["The formation energy is relative to ferromagnetic bcc Fe, diamond Si and α-rhombohedral B.", "The relaxed crystal is itself among the listed phases, one from the Materials Project, and the Materials Project or the COD lists a sample in its space group."]}, "run_times": {"relaxation_and_ground_state": ["r²SCAN single point, 2 runs (16 atoms): 25 s (320 k-points, light settings) and 31 s (81 k-points, spin-polarised) on 4 vCPUs (Intel Xeon).", "r²SCAN single point, 21 runs (spin-polarised): from 23 s to 3.1 min (both of those: 16 atoms, 320 k-points, light settings) on 16 vCPUs, summing to 23 min.", "r²SCAN relaxation, 3 runs (spin-polarised): from 88 s (16 atoms, 320 k-points, 6 steps) to 4.2 min (32 atoms, 108 k-points, 8 steps) on 16 vCPUs, summing to 7.9 min.", "r²SCAN single point with band energies (32 atoms, 324 k-points, bands at 124 k-points, spin-polarised): 1.7 min on 16 vCPUs (AMD EPYC).", "Together these used 8.8 vCPU-hours."]}}